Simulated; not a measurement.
{"formula": "C4H18Cl3GdN6O8", "space_group": "C2/c", "property": "relaxed structure and formation energy", "method": {"name": "r²SCAN+rVV10", "program": "dft", "known_error": "On molecular and organic crystals with hydrogen in our tests, none with a Hubbard U, it put 14 formation energies 0.1 eV per atom below their measured enthalpies, and made volumes 5% too small, on average. Its competing phases and elements may have used any of our builds. Put on one zero, their energies agreed within 0.13 meV per atom in nine of ten, but about one magnetic run in fifty ended in another state."}, "notes": ["The hull is built from a list of measured and predicted phases of these elements, in the same method. Most of those were relaxed by a learned potential and then loosely by DFT, which in a few left the potential's cell as it was.", "The formation energy leaves out zero-point energy, which matters with so much hydrogen, and in our tests those of compounds rich in N–H bonds lay 0.06 to 0.19 eV per atom below their measured enthalpies.", "The cohesive energy is relative to free atoms, and not to free molecules.", "The groups are judged by their atoms' distances, and leave out bonds to metals.", "A label such as C1 counts that element's sites, in the structure's order.", "Our list of phases has no other structure of this formula, so none was compared.", "In a crystal of molecules, the gap in r²SCAN+rVV10 was typically 35 to 45% narrower than by G₀W₀ in our tests.", "r²SCAN+rVV10 can choose the wrong magnetic order, or give one to a crystal that really has none."], "caution": "Some of these results are doubtful; see the notes after them.", "structure": {"cell": {"a": 7.648, "b": 12.618, "c": 17.46, "beta": 101.63}, "sites": [["Gd", "4e", 0, 0.1142, 0.25], ["C", "8f", 0.0105, 0.0466, 0.9054], ["C", "8f", 0.2049, 0.4942, 0.3391], ["O", "8f", 0.0828, 0.0199, 0.3692], ["O", "8f", 0.1203, 0.2415, 0.1724], ["O", "8f", 0.2435, 0.2017, 0.3353], ["O", "8f", 0.2461, 0.4688, 0.7785], ["N", "8f", 0.0399, 0.4986, 0.3513], ["N", "8f", 0.1043, 0.1115, 0.9585], ["N", "8f", 0.1723, 0.0551, 0.6034], ["H", "8f", 0.0105, 0.4681, 0.401], ["H", "8f", 0.0605, 0.4754, 0.6921], ["H", "8f", 0.047, 0.1754, 0.9792], ["H", "8f", 0.0579, 0.2734, 0.1236], ["H", "8f", 0.1614, 0.263, 0.6854], ["H", "8f", 0.2235, 0.0984, 0.5636], ["H", "8f", 0.2396, 0.11, 0.9669], ["H", "8f", 0.2422, 0.2692, 0.1846], ["H", "8f", 0.2034, 0.3227, 0.6121], ["Cl", "4e", 0, 0.8133, 0.25], ["Cl", "8f", 0.0443, 0.3397, 0.4934]], "relaxed_in": "r²SCAN+rVV10", "before_relaxation": {"source": "a measured one from the Crystallography Open Database", "space_group": "C2/c", "cell": {"a": 7.65, "b": 13.216, "c": 17.456, "beta": 100.96}, "sites": [["Gd", "4e", 0, 0.1065, 0.25], ["C", "8f", 0.0103, 0.0513, 0.9038], ["C", "8f", 0.205, 0.4879, 0.3397], ["O", "8f", 0.0822, 0.0113, 0.3667], ["O", "8f", 0.1191, 0.2294, 0.1721], ["O", "8f", 0.2462, 0.1879, 0.3346], ["O", "8f", 0.2469, 0.473, 0.7804], ["N", "8f", 0.0405, 0.4888, 0.3516], ["N", "8f", 0.1037, 0.1127, 0.9567], ["N", "8f", 0.172, 0.0598, 0.604], ["H", "8f", 0.0155, 0.4613, 0.3928], ["H", "8f", 0.0423, 0.4831, 0.682], ["H", "8f", 0.0497, 0.1552, 0.9814], ["H", "8f", 0.0833, 0.2534, 0.1327], ["H", "8f", 0.1756, 0.284, 0.681], ["H", "8f", 0.2119, 0.0977, 0.5712], ["H", "8f", 0.2181, 0.1098, 0.9663], ["H", "8f", 0.2181, 0.2507, 0.1743], ["H", "8f", 0.2195, 0.3252, 0.6199], ["Cl", "4e", 0, 0.8031, 0.25], ["Cl", "8f", 0.0416, 0.3339, 0.4921]]}}, "values": {"formation_energy_eV_per_atom": -0.991, "energy_above_hull_meV_per_atom": 38, "cohesive_energy_eV_per_atom": 4.31, "band_gap_eV": 4.84, "gap_is_direct": true, "least_direct_gap_eV": 4.84, "density_g_per_cm3": 2.18, "volume_Å3_per_atom": 10.31, "magnetic_order": "ferromagnetic", "kind_of_order_is_decided_in_this_method": false, "net_moment_μB_per_formula_unit": 7.0, "covalent_groups_of_non_metals_per_formula_unit": {"C2H5N3O2": 2, "H2O": 4}, "dimensions_of_bonding": 0, "is_polar": false, "nearest_neighbours_Å": {"O–H": 0.98, "N–H": 1.01, "C–O": 1.25, "H–Cl": 2.07, "Gd–O": 2.35}, "neighbours": {"Gd": "8 O (2 at 2.35, 2 at 2.37 and 4 at 2.40 Å) and 1 Cl at 3.80 Å", "C1 and C2": "1 O at 1.25 Å and 2 N at 1.32 to 1.38 Å", "O1 and O4": "1 C at 1.25 Å and 1 Gd at 2.35 to 2.37 Å", "O2 and O3": "2 H at 0.98 Å (107 to 109° apart) and 1 Gd at 2.40 Å", "N1 and N2": "2 H at 1.01 to 1.02 Å (118 to 120° apart) and 1 C at 1.32 to 1.33 Å", "N3": "1 H at 1.02 Å and 2 C at 1.38 Å (C–N–C 125°)", "H1, H3, H6 and H7": "1 N at 1.01 to 1.02 Å, facing 1 Cl at 2.26 to 2.37 Å (N–H···Cl 150 to 166°)", "H2": "1 N at 1.02 Å, facing 1 O at 1.85 Å (N–H···O 164°)", "H4, H5, H8 and H9": "1 O at 0.98 Å, facing 1 Cl at 2.07 to 2.20 Å (O–H···Cl 161 to 171°)", "Cl1": "2 H at 2.07 Å (bonded to other atoms) and 1 Gd at 3.80 Å", "Cl2": "4 H at 2.19 to 2.27 Å"}, "shortest_distances_of_other_pairs_Å": {"Gd–C": 3.35, "Gd–N": 3.77}, "lowest_mixture_of_other_formulas": [{"formula": "NH4Cl", "space_group": "P-43m", "share_of_atoms": 0.45, "formation_energy_eV_per_atom": -0.706, "structure_is_from": "the Materials Project"}, {"formula": "NH4HCO3", "space_group": "Pccn", "share_of_atoms": 0.281, "formation_energy_eV_per_atom": -0.965, "structure_is_from": "the Materials Project"}, {"formula": "Gd2(CO3)3", "space_group": "I2_13", "share_of_atoms": 0.175, "formation_energy_eV_per_atom": -2.431, "structure_is_by_analogy": true}, {"formula": "N2", "space_group": "P4_2/mnm", "share_of_atoms": 0.044, "formation_energy_eV_per_atom": -0.047, "structure_is_from": "the Materials Project"}, {"formula": "C", "share_of_atoms": 0.033}, {"formula": "NH4CH2O2N", "space_group": "Ibam", "share_of_atoms": 0.017, "formation_energy_eV_per_atom": -0.731, "structure_is_from": "the Materials Project"}], "energy_above_that_mixture_meV_per_atom": 38}, "measured": ["Measured at an unlisted temperature: a = 7.650 Å, b = 13.216 Å, c = 17.456 Å and β = 100.96° (Harrison, Acta Crystallographica E, 2008; COD 2218236). The relaxed volume is 4.8% smaller. In the measured cell, the relaxed fractional coordinates put every atom but H within 0.19 Å of its measured place, and every H within 0.35 Å. A measured place of H is often rough, above all where it was found with X-rays, which hardly see H and put it too near the atom that it is bonded to.", "Measured: volume 10.83 Å³/atom (293 K, diffraction)."], "notes_on_the_results": {"notes": ["DFT reaches this structure both by itself and after a learned potential has taken the relaxation's first steps. No distortion of lower symmetry was looked for, except any that an order of spins or orbitals brings, so the crystal may be unstable against one.", "Through its 8 O and 1 Cl, Gd shares corners with 4 C. Through its 1 O and 2 N, each C shares corners with 1 Gd and 1 C (C–N–C 125°).", "The strongest bonds, judged by their lengths, form separate GdC₄O₈N₆H₁₈Cl groups and single Cl atoms, and the shortest contact between those is O–H at 1.85 Å. That joins two of one kind of part, and not parts of different kinds. Between atoms other than H it is O–N at 2.84 Å.", "The formation energy is relative to ferromagnetic hcp Gd, graphite, O₂ molecules, N₂ molecules, H₂ molecules and Cl₂ molecules.", "The relaxed crystal is itself among the listed phases, one from the Materials Project, and the Materials Project or the COD lists a sample in its space group.", "The magnetic order is undecided, since the lowest states are too close to rank with confidence. The spins lie 7.4 Å or more apart and hardly couple, so they would be paramagnetic at all but the lowest temperatures.", "The band gap is direct, at the zone-boundary point k = (0.5, 0.5, 0). Both edges of the gap belong to the minority spin. Here k is in the reciprocal axes of the conventional cell."]}, "run_times": {"relaxation_and_ground_state": ["The learned potential PET-OMat, first guess at the structure, which DFT may not use (80 atoms): 17 s on 4 vCPUs (Intel Xeon).", "r²SCAN+rVV10 single point, 15 runs (spin-polarised): from 11 s (80 atoms, 16 k-points, light settings) to 50 s (160 atoms, 9 k-points, light settings) on 16 vCPUs, summing to 7.0 min.", "r²SCAN+rVV10 relaxation, 5 runs (80 atoms, spin-polarised): from 12 s (12 k-points, 2 steps) to 2.3 min (12 k-points, 13 steps) on 16 vCPUs, summing to 6.9 min.", "r²SCAN+rVV10 single point with band energies, 2 runs (80 atoms, 50 k-points, spin-polarised): 2.3 min (bands at 47 k-points) and 2.5 min (bands at 42 k-points) on 16 vCPUs (Intel Xeon).", "Together these used 5.0 vCPU-hours."]}}